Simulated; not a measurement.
{"subject": "The resistance of narrow polycrystalline lines, built up from calculated scattering by phonons, walls and grain boundaries", "material": "Cu", "structure_type": "fcc", "space_group": "Fm-3m (225)", "assumed_line": "The line is assumed, and isn't taken from a real process. It fills a rectangular trench twice as deep as it's wide, at 295 K. Any liner covers both sides and the floor, and carries no current. The conductor is pure and fully ordered. Its grains are randomly oriented, each fills the whole section, and they meet on flat boundaries at right angles to the line. Unless stated, a grain is as long as the conductor is wide, and all four walls scatter every electron diffusely. What liner a conductor really needs isn't calculated.", "method": {"phonons": "Plane-wave PAW DFT, in r²SCAN, PBEsol and LAK (the meta-GGA of Lebeda, Aschebrock and Kümmel), of which the first is the main method. Each functional that has a value relaxed the perfect crystal at 0 K, without spin–orbit coupling, and the linearised Boltzmann equation was solved with its harmonic phonons and their couplings. That leaves out thermal expansion, anharmonicity, point defects, and scattering by other electrons or by spins. The program warns that its PAW datasets aren't fitted to LAK, but in five crystals ones made in the run, with relaxed cores, changed that bulk resistivity by under 0.3%.", "walls": "The section was then solved on the bulk's Fermi surface in the relaxation-time approximation, with each state's transport time from the nearest patch of that solution. Resistivities are averaged over 192 orientations, as for long grains in series. Surface states, confinement and changes of width along the line are left out, so a conductor under 5 nm wide gets no value.", "boundaries": "A boundary's specific resistance is from its Landauer transmission at 300 K in the same functional, less the perfect crystals' ballistic resistance, on a structure that r²SCAN relaxed at its own lattice from learned potentials' proposals. The mean is over clean, asymmetric, high-angle boundaries, drawn at random from those that fit a small cell. So it has no twin, low-angle boundary or impurity, unlike a real line's. The search may have missed a boundary's lowest form. All methods share a conductor's boundaries, so their agreement leaves out that sample's error.", "sum": "That mean, divided by the grains' length, is added to the single crystals' resistivity, by Matthiessen's rule. The resistance is that sum divided by the conductor's area inside any liner. Nothing is fitted to a measurement. In a test of that rule, free electrons with four metals' paths were traced through planes of the same transmission in a 12 nm trench. The lines came out about 3 to 13% over the sum if the planes passed all angles alike, most of all copper's, and 8 to 13% under it if they were smooth thin barriers, which reflect more at grazing angles.", "runs": "The table of runs leaves out the boundaries', the faces' and any other conductor's."}, "lab_checks": {"whole_lines": "No whole line was compared with a measurement. Its parts' methods were, on some conductors, and their errors carry over, not necessarily alike in each conductor.", "bulk": "This method passed its lab check on elemental metals. At room temperature the main method differed from the measured phonon-limited resistivities of 7 nonmagnetic cubic metals by 8% on average (6 too low), and gave no value for one hexagonal one. In the one magnet, whose scattering by spins it leaves out, it was 55% too low. It differed from less certain values for Ru by 13% on average (all too low).", "diffuse_walls": "This model passed its lab check on elemental metals' films. With diffuse faces the main method differed from 16 measured rises in resistivity of thin single-crystal films, of 6 elemental metals and nearly all from one laboratory, by 39% on average (12 too low), where our limit for passing is 50%, and gave about half of the one magnet's. It differed from 12 less certain values by a factor of 1.5 on average. An earlier study of this model missed a stricter limit on more films. Lines are unchecked. No compound has a firm check.", "elements'_general_boundaries": "This method missed its lab check. As a share of what measured polycrystals show for each boundary crossed, which is itself uncertain by up to twofold, the median resistance of three to five clean general boundaries was about 110% in Al, 30% in Cu and 30% in Ni. Against less certain measurements it was about 110% in Ag, 50% in Au and 90% in Mo. In Zn the search gave too few boundaries to compare. Earlier studies by this method missed too, as real boundaries in bulk metals resisted more than the calculated ones.", "elements'_coincidence_boundaries": "This method missed its lab check. As a share of what measured polycrystals show for each boundary crossed, which is itself uncertain by up to twofold, the median resistance of clean coincidence boundaries was about 90% in Al, 20% in Cu and 20% in Ni. Against less certain measurements it was about 50% in Au and 80% in Mo. Aluminium's coherent twin resisted 9 times as much as in its one measurement, in each of two programs. Earlier studies by this method missed too, as real boundaries in bulk metals resisted more than the calculated ones."}, "our_tests": "In r²SCAN, this crystal's films and square lines of 5 to 20 nm on the Cartesian axes differ by up to 1.4% between the relaxation-time approximation and a fuller solution.", "doubts": ["Some of these results are doubtful; see the notes after them."], "calculated_inputs": {"r²SCAN": {"bulk_resistivity_averaged_over_directions_uOhm_cm": 1.66, "bulk's_current_weighted_mean_free_path_nm": 40.8, "boundaries_calculated": 24, "their_mean_specific_resistance_fOhm_m2": 0.189, "its_standard_error_percent": 2.8, "their_least_and_most_fOhm_m2": [0.124, 0.241]}, "PBEsol": {"bulk_resistivity_averaged_over_directions_uOhm_cm": 1.62, "bulk's_current_weighted_mean_free_path_nm": 41.4, "boundaries_calculated": 24, "their_mean_specific_resistance_fOhm_m2": 0.188, "its_standard_error_percent": 2.8, "their_least_and_most_fOhm_m2": [0.124, 0.239]}, "LAK": {"bulk_resistivity_averaged_over_directions_uOhm_cm": 1.83, "bulk's_current_weighted_mean_free_path_nm": 38.6, "boundaries_calculated": 24, "their_mean_specific_resistance_fOhm_m2": 0.194, "its_standard_error_percent": 2.9, "their_least_and_most_fOhm_m2": [0.128, 0.248]}}, "trench_widths_nm": [6, 8, 10, 12, 15, 20, 30, 50], "resistivity_with_no_liner_in_r²SCAN_by_width_uOhm_cm": {"phonons": 1.66, "walls": [7.91, 5.95, 4.77, 3.97, 3.17, 2.37, 1.56, 0.908], "boundaries": [3.15, 2.36, 1.89, 1.57, 1.26, 0.944, 0.629, 0.378], "whole": [12.7, 9.97, 8.31, 7.2, 6.09, 4.97, 3.85, 2.94]}, "resistance_by_width_Ohm_per_um": {"with no liner": {"r²SCAN": [1770, 779, 416, 250, 135, 62.2, 21.4, 5.89], "PBEsol": [1750, 771, 411, 247, 134, 61.4, 21.1, 5.8], "LAK": [1850, 818, 437, 264, 143, 65.9, 22.8, 6.32]}, "with a 0.5 nm liner": {"r²SCAN": [2510, 1000, 507, 294, 154, 68.1, 22.7, 6.09], "PBEsol": [2480, 994, 502, 291, 152, 67.3, 22.4, 5.99], "LAK": [2630, 1050, 533, 310, 162, 72.2, 24.1, 6.53]}, "with a 1 nm liner": {"r²SCAN": [null, 1340, 632, 351, 176, 75.1, 24.1, 6.29], "PBEsol": [null, 1330, 626, 347, 174, 74.2, 23.8, 6.2], "LAK": [null, 1410, 664, 370, 186, 79.5, 25.6, 6.75]}, "with a 2 nm liner": {"r²SCAN": [null, null, 1080, 531, 239, 92.7, 27.4, 6.74], "PBEsol": [null, null, 1070, 525, 236, 91.6, 27.0, 6.64], "LAK": [null, null, 1130, 557, 252, 98.1, 29.1, 7.23]}}, "in_a_12_nm_trench_with_a_1_nm_liner": {"resistance_by_the_grains'_length_Ohm_per_um": {"a third of the conductor's width": {"r²SCAN": 515, "PBEsol": 511, "LAK": 538}, "the conductor's width": {"r²SCAN": 351, "PBEsol": 347, "LAK": 370}, "three times the conductor's width": {"r²SCAN": 296, "PBEsol": 293, "LAK": 313}, "endless": {"r²SCAN": 269, "PBEsol": 266, "LAK": 285}}, "range_across_methods_at_the_usual_length_as_percent_of_their_mean": 6.2}, "in_a_12_nm_trench_with_calculated_walls": {"method": "DFT gave the Bloch states' reflections at one face under a thin layer, which a learned potential quenched and DFT relaxed, and from those the share of their drift that a thick film loses there (1 for a diffuse face). One minus that is taken as Fuchs' specularity on all four walls of every grain, whatever their orientations, and a loss over 1 is extrapolated. That is only a rough guide, above all where the conductor is narrower than its mean free path.", "lab_check": "This method missed its lab check. The main method differed from 14 measured rises in resistivity of thin single-crystal films, of 6 elemental metals, by a factor of 1.8 on average (all too low), with a guessed roughness or cover and the other face diffuse. In the one magnet it was over fourfold too low. It differed from 12 measured effects of covering or roughening a face by a factor of 2.0 on average, and on differences between one metal's covers did hardly better than predicting none. Nearly all of those measurements are from one laboratory. No compound has a firm check. Earlier calculations of scattering at faces missed too.", "walls": [{"face": "Cu(111), under a thin quenched layer of SiO2", "trench_has": "no liner"}, {"face": "Cu(111), under a thin quenched layer of TiN", "trench_has": "a 1 nm liner", "note": "That face's own record has a doubt.", "r²SCAN": {"drift_lost": 0.9, "in_each_sample": [0.84, 0.95], "whole_line's_resistance_against_that_with_diffuse_walls_percent": -7}, "PBEsol": {"drift_lost": 0.89, "in_each_sample": [0.83, 0.95], "whole_line's_resistance_against_that_with_diffuse_walls_percent": -8}, "LAK": {"drift_lost": 0.9, "in_each_sample": [0.85, 0.96], "whole_line's_resistance_against_that_with_diffuse_walls_percent": -7}}, {"face": "Cu(111), under a thin quenched layer of TaN", "trench_has": "a 1 nm liner", "note": "That face's own record has a doubt."}]}, "conventional_cell_by_method": {"r²SCAN": {"a_A": 3.5757}, "PBEsol": {"a_A": 3.5636}, "LAK": {"a_A": 3.6506}}, "primitive_cell_in_r²SCAN": {"vectors_A": [[0.0, 1.7878, 1.7878], [1.7878, 0.0, 1.7878], [1.7878, 1.7878, 0.0]], "fractional_sites": [["Cu", 0.0, 0.0, 0.0]]}, "notes_on_the_results": {"doubts": ["At 3 of its 24 boundaries, in one method or more, a crystal's potential in the slab strays from its bulk's by over 0.15 eV somewhere, so the slab may be too short.", "At 2 of its 24 boundaries the cell's grains are distorted to their middles, so a longer cell may give another value."]}, "run_times": ["r²SCAN relaxation of the crystal, with a search for lower electronic states, in the DFT code (1 atoms): 15 s on 16 vCPUs (AMD EPYC).", "PBEsol relaxation of the crystal, with a search for lower electronic states, in the DFT code (1 atoms): 14 s on 16 vCPUs (AMD EPYC).", "LAK relaxation of the crystal, with a search for lower electronic states, in the DFT code (1 atoms): 20 s on 32 vCPUs (AMD EPYC).", "r²SCAN phonons and phonon-limited resistivity, in the DFT code (1 atoms): 104 s on 32 vCPUs (AMD EPYC).", "PBEsol phonons and phonon-limited resistivity, in the DFT code (1 atoms): 82 s on 32 vCPUs (AMD EPYC).", "LAK phonons and phonon-limited resistivity, in the DFT code (1 atoms): 118 s on 32 vCPUs (AMD EPYC)."]}